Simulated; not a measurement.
{"formula": "RbTi2Br9", "space_group": "P2/c", "property": "point defect", "of": {"defect": "Al on Ti's site"}, "method": {"name": "HSE06 supercell at one k-point, with the atoms held where r²SCAN+rVV10 left them after a search in PBEsol, and corrected for its size", "program": "VASP 6.6.1, with our DFT code for the band gap and the permittivities, and pydefect 0.10.1 for the correction", "known_error": "Only two deep acceptors' levels were checked, which were 0.06 and 0.13 eV deeper than measured; it binds localised holes less deeply than our study in r²SCAN, by up to 2 eV in the widest gaps."}, "notes": ["Charges from +1 to −1 were calculated, in a supercell of 48 atoms whose images lie 11.6 Å apart. There, at one mean-value k-point, away from Γ, VASP relaxed eight defect structures with PBEsol, and then, with r²SCAN+rVV10, the best at each charge that the defect held. A relaxation stops, often at its first step in the second functional, once it is predicted to gain under 4 meV more in the first or 8 meV in the second, and that gain is counted. One that runs out of steps may have up to 50 meV left. The size correction (after Kumagai and Oba) uses a static permittivity of 6.6 to 10.7 by axis.", "Only the nearest neighbours are listed, so longer bonds may be left out.", "The remaining notes are on the crystal's structure and ground state.", "The gap of a halide in r²SCAN+rVV10 is typically 25 to 35% too narrow, by our tests."], "caution": "Some of these results are doubtful; see the notes after them.", "structure": {"cell": {"a": 9.571, "b": 6.518, "c": 12.564, "beta": 113.09}, "sites": [["Rb", "2e", 0, 0.0856, 0.25], ["Ti", "4g", 0.3233, 0.245, 0.6321], ["Br", "2f", 0.5, 0.4571, 0.25], ["Br", "4g", 0.1067, 0.3985, 0.6534], ["Br", "4g", 0.2036, 0.0782, 0.0553], ["Br", "4g", 0.2944, 0.4022, 0.4541], ["Br", "4g", 0.4112, 0.0904, 0.8443]], "relaxed_in": "r²SCAN+rVV10", "starting_structure": "a guess, made by putting other elements into another crystal's structure, and relaxing or resizing it with learned potentials"}, "values": {"host_band_gap_eV": 2.69, "stable_charges": [0, -1], "further_charges_may_be_stable": true, "transition_levels": [{"charges": "0/-1", "above_valence_band_eV": 0.8, "below_conduction_band_eV": 1.89}]}, "ground_state": {"method": "r²SCAN+rVV10", "program": "our DFT code", "energy_above_hull_meV_per_atom": 5, "magnetic_order": "none"}, "notes_on_the_results": {"notes": ["VASP then ran HSE06 on three of the defect's structures and on the perfect cell, with the atoms held. Those are the states that were stable in r²SCAN or might become so, and the hybrid hasn't tested any other charge. The valence-band top is the perfect cell's highest level, moved by r²SCAN's step from its k-point to the true top, and the gap of 2.7 eV is HSE06's by our DFT code.", "As the Fermi level rises through the gap, the defect's charge goes from 0 to −1. (0/−1) lies 0.80 eV above the valence-band top and 1.89 eV below the conduction-band bottom. No positive state was found to be stable in the gap (but no starting structure put a second hole into the first one's distortion).", "Counting from the valence-band top, the study from r²SCAN+rVV10's energies, in the same gap, has (0/−1) at 1.23 eV. That study's energy at a charge of 0 isn't plain r²SCAN's, whose self-interaction tends to spread a carrier. The trapped hole's energy is taken from its orbital, as calculated in the same structure without that carrier.", "At a charge of −1, it has 6 Br at 2.37 to 2.68 Å, where Ti had 6 Br at 2.38 to 2.66 Å. At a charge of 0, with one unpaired electron and 91% of the atoms' spin on two Br, it has 6 Br at 2.38 to 2.65 Å, where Ti had 6 Br at 2.38 to 2.66 Å, and lies 0.3 Å off the site.", "With self-interaction taken out, the study in r²SCAN traps a hole 1.23 eV from the valence-band top, at a charge of 0. Methods can differ by half an eV or more on such a carrier, even on one structure.", "HSE06 often makes so wide a gap too narrow, by a few tenths of an eV or, in the widest, by over 2 eV, so levels may lie further from one edge or both than is given, and one just inside the true gap may be missed."]}, "run_times": {"this_property": ["Our DFT code, r²SCAN single point (24 atoms, 12 k-points): 10 s on 4 vCPUs (Intel Xeon).", "Our DFT code, r²SCAN single point (24 atoms, 60 k-points): 14 s on 16 vCPUs (Intel Xeon).", "Our DFT code, r²SCAN single point with band energies, 4 runs (24 atoms): from 10 s (45 k-points, bands at 4 k-points) to 16 s (12 k-points, bands at 55 k-points) on 16 vCPUs, summing to 54 s.", "Our DFT code, HSE06 single point with band energies (24 atoms, 12 k-points, bands at 3 k-points): 2.4 min on 32 vCPUs (Intel Xeon).", "Our DFT code, r²SCAN DFPT Γ-point phonons, permittivity and Born charges with their ground state (24 atoms, 24 k-points, further k-points of its own for the field's response): 94 s on 16 vCPUs (AMD EPYC).", "pydefect, finite-size charge corrections, 18 runs: 2 to 4 s each on 4 vCPUs, summing to 44 s.", "Its runs, timed or not, include those on the perfect crystal, and the semilocal search for the defect's structures."]}}